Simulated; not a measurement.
{"formula": "C12H8N4S", "space_group": "C2/c", "property": "effective masses", "method": {"name": "r²SCAN+rVV10 without spin–orbit coupling or phonons, as the bare bands' conductivity masses, averaged over each edge's carriers at 300 K", "program": "The DFT code and BoltzTraP2 26.3.1"}, "notes": ["A carrier's mass is the harmonic mean over directions.", "The distance to the next band is the least at one k-point, among the states within 0.1 eV of the edge.", "Values are capped at 50 mₑ. A heavier mass is only rough, and the interpolation's noise can make it far too light.", "Coordinates of k are in the reciprocal axes of the conventional cell.", "The remaining notes are on the crystal's structure and ground state.", "In a crystal of molecules, the gap in r²SCAN+rVV10 was typically 35 to 45% narrower than by G₀W₀ in our tests."], "caution": "Some of these results are doubtful; see the notes after them.", "structure": {"cell": {"a": 26.332, "b": 5.685, "c": 6.838, "beta": 104.65}, "sites": [["C", "8f", 0.0447, 0.1493, 0.2429], ["C", "8f", 0.0984, 0.1992, 0.2364], ["C", "8f", 0.1131, 0.4177, 0.175], ["C", "8f", 0.1375, 0.0279, 0.2957], ["C", "8f", 0.1649, 0.4525, 0.1713], ["C", "8f", 0.2005, 0.2685, 0.228], ["H", "8f", 0.0843, 0.4428, 0.6314], ["H", "8f", 0.1276, 0.1406, 0.8508], ["H", "8f", 0.1779, 0.3802, 0.6252], ["H", "8f", 0.241, 0.2916, 0.2218], ["N", "8f", 0.0253, 0.0634, 0.7461], ["N", "8f", 0.1872, 0.06, 0.2912], ["S", "4e", 0, 0.3697, 0.25]], "relaxed_in": "r²SCAN+rVV10", "starting_structure": "a measured one from the Crystallography Open Database"}, "values": {"electron_mass_mₑ": 7.3, "electron_masses_by_direction_mₑ": {"along c": 2.9, "along b": 22, "normal to the bc plane": "over 50"}, "electron_density_of_states_mass_mₑ": 7.7, "effective_density_of_conduction_states_at_300_K_per_cm3": 5.3e+20, "conduction_bottom_at": "zone-boundary point k = (0.5, 0.5, 0)", "distance_to_the_next_conduction_band_eV": 0.15, "hole_mass_mₑ": 5.6, "hole_masses_by_direction_mₑ": {"at 4° from a": 3.5, "along b": 5.5, "at 4° from the normal to the ab plane": 16}, "hole_density_of_states_mass_mₑ": 6.8, "effective_density_of_valence_states_at_300_K_per_cm3": 4.4e+20, "valence_top_at": "near k = (0.4, 0, −0.36)", "distance_to_the_next_valence_band_eV": 0.0}, "ground_state": {"method": "r²SCAN+rVV10", "program": "dft", "energy_above_hull_meV_per_atom": 266, "magnetic_order": "none"}, "notes_on_the_results": {"notes": ["Electrons, whose edge lies at the zone-boundary point k = (0.5, 0.5, 0): 2.86 mₑ along c, 22.5 along b and 59 normal to the bc plane, with a harmonic mean of 7.30. Their density-of-states mass, with all bands and valleys, is 7.68 mₑ. At the edge's own wavevector, the next band lies 0.64 eV higher. Among the states within 0.1 eV of the edge, that vertical distance falls to about 0.15 eV.", "HSE06 puts the valence top at Γ, so the holes' masses may differ from these.", "The remaining notes are on the crystal's structure and ground state.", "Its volume ends 6% smaller than in the measured structure from which it began. The calculation leaves out thermal and zero-point expansion."], "on_the_method": {"known_error": "We have no test on crystals of molecules or on bands as narrow as its electrons' and holes', whose masses depend strongly on the functional, and whose real carriers often hop as small polarons."}}, "run_times": {"this_property": ["r²SCAN+rVV10 single point with band energies, 7 runs (50 atoms, 25 k-points): from 8 s (bands at 2 k-points) to 36 s (bands at 320 k-points) on 16 vCPUs, summing to 2.4 min.", "BoltzTraP2, band interpolation and Boltzmann transport (50 atoms, 7 bands, 530 irreducible k-points): 16 s on 4 vCPUs (Intel Xeon).", "Together these used 39 vCPU-minutes."]}}